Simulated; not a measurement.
{"formula": "CsYCdTe3", "space_group": "Cmcm", "property": "band gap", "method": {"name": "HSE06, without phonons or spin–orbit coupling, but for the values that name the coupling", "program": "dft", "known_error": "In our tests on 150 semiconductors to which it gave 1 to 4 eV, HSE06 missed the measured gap by 0.3 eV on average, and was up to about 1 eV too narrow in ionic ones."}, "notes": ["The change that spin–orbit coupling makes to the gap is from HSE06 made self-consistent with it.", "In our tests on 16 gaps under 4 eV, HSE06 with the coupling was 0.2 eV narrower than measured on average, and it can be 1 eV narrower in an ionic crystal.", "Coordinates of k are in the reciprocal axes of the conventional cell."], "structure": {"cell": {"a": 4.499, "b": 16.714, "c": 11.791}, "sites": [["Cs", "4c", 0, 0.2514, 0.25], ["Y", "4a", 0, 0, 0], ["Cd", "4c", 0, 0.5411, 0.25], ["Te", "4c", 0, 0.9358, 0.25], ["Te", "8f", 0, 0.3751, 0.5455]], "relaxed_in": "r²SCAN+rVV10", "starting_structure": "a calculated one, made by putting other elements into a structure from the Materials Project or the Crystallography Open Database and relaxing it with the learned potential PET-OMat"}, "values": {"band_gap_eV": 2.24, "gap_type": "indirect", "valence_top_at": "Γ", "conduction_bottom_at": "zone-boundary point k = (0, 1, 0)", "least_direct_gap_eV": 2.3, "least_direct_gap_at": "Γ", "band_gap_with_spin_orbit_eV": 1.97, "least_direct_gap_with_spin_orbit_eV": 2.03}, "ground_state": {"method": "r²SCAN+rVV10", "program": "dft", "energy_above_hull_meV_per_atom": 0, "band_gap_eV": 1.86, "band_gap_with_spin_orbit_eV": 1.62, "magnetic_order": "none"}, "run_times": {"this_property": ["HSE06 single point with band energies, 2 runs (12 atoms): 10 s (10 k-points, bands at 1 k-point) and 22 s (24 k-points, bands at 3 k-points) on 16 vCPUs (AMD EPYC).", "HSE06+SOC single point with band energies (12 atoms, 10 k-points, bands at 1 k-point): 53 s on 32 vCPUs (Intel Xeon).", "Together these used 37 vCPU-minutes."]}}